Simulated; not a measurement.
{"material": "amorphous SiO₂/largely crystalline HfO₂ with an oxide layer of 50% B and 50% Zr", "family": "dipole layers between amorphous silica and largely crystalline hafnia", "design": {"dopant": "B", "codopant": "Zr", "share": 50}, "added_cations_1e14_per_cm2": {"B": 3.63, "Zr": 3.63}, "method": "Learned potentials made this structure. NEP89 quenched the two films, and PET-MAD relaxed them, and then, with every mass set to 25 u, melted the middle of the stack at 5000 K, held it at 3200 K for 4.5 ps, cooled it to 1400 K in 9 ps and then to 100 K, and relaxed it. r²SCAN at 500 eV (PAW, Γ point, dipole correction) then relaxed it for up to 12 steps, towards 0.12 eV/Å. Atoms tagged 0 stayed where the potentials put them, and those tagged 2 moved as one body. The undoped stacks' and crystalline oxides' values were calculated beforehand in the DFT code, with the same PAW files. A threshold shift is the vacuum step of a blank, which is the same stack with a layer of HfO₂, less this stack's.", "check_against_measurements": "This method missed its check: for six elements, differences between mean shifts were 0.32 V off, where 0.25 was allowed and predicting no change gives 0.44. That supports a large change's direction, and not its size. The other quantities are unchecked. No measured shift was compared for B. No measured shift was compared for Zr.", "limits": "There is no silicon channel, gate metal or fixed charge, and the layer was put at the interface by hand. The potentials have no explicit long-range electrostatics. PET-MAD's energies favour large dipoles more than r²SCAN's do, so it probably exaggerates differences between layers. The slab's free faces can set its gap. The melt's height is fixed by an assumed volume for each oxide, which the added thickness mostly repeats.", "note": "This is one small glass. Its step scatters from glass to glass by 0.6 to 1.2 V, depending on the layer, so only the mean of many is a prediction. A state's shares are as the DFT code divides it among the atoms, and another division would give other shares.", "zero_of_the_shifts": "The blank only adds HfO₂ to HfO₂, which should shift nothing, yet its vacuum step lies 0.26 ± 0.05 V from that of the stack with no layer, for an unknown cause. So the zero of these shifts is unsure by about that much, and those from the blank were mostly more negative than the measured ones. This layer's mean shift is negative from the blank and positive from the stack with no layer, so the calculation doesn't show which way it moves a threshold.", "threshold_shift_of_all_cells_V": {"mean": -0.126, "standard_error": 0.064, "cells": 127, "mean_from_the_stack_with_no_layer": 0.138}, "r2SCAN": {"vacuum_step_hafnia_less_silica_eV": -2.233, "slab_gap_eV": 3.764, "highest_filled_state_shares": {"O": 0.96, "Si": 0.04, "Hf": 0.0, "B": 0.0, "Zr": 0.0}, "lowest_empty_state_shares": {"O": 0.38, "Si": 0.0, "Hf": 0.61, "B": 0.01, "Zr": 0.0}, "threshold_shift_V": 1.206, "largest_force_left_eV_per_angstrom": 0.113, "dopants": {"B": {"effective_coordination_number": 2.96, "oxygen_bond_angstrom": 1.372, "share_of_its_oxygens_on_Si": 0.08, "share_of_its_oxygens_on_Hf": 0.83}, "Zr": {"effective_coordination_number": 4.95, "oxygen_bond_angstrom": 2.067, "share_of_its_oxygens_on_Si": 0.65, "share_of_its_oxygens_on_Hf": 0.4}}, "Si_O_Si_bridges": 40, "oxygens_on_one_Si": 16, "O_O_bonds": 0}, "structure_from_the_learned_potentials": {"cell_angstrom": [10.5, 10.5, 29.0], "elements": "O Si O Si O O O O O O Si O Si O O O O Si O Si O O O Si O O Si O O O O Si Si Si O O Si O Si O O O O O O O Si Si Si O Si O Si Si O Si O O O O Si O Si Si O O O O O O Si O O Hf O O O O O O O Hf O O Hf O O Hf Hf Hf Hf O O O O O Hf O O O O O Hf O Hf Hf Hf O Hf O Hf Hf O O O Hf O Hf Hf O O O O Hf O O O O O O Hf O O Hf O O Hf O O Hf Hf O O O O O O O B O B B O B O O Zr O O O Zr O Zr Zr O O", "tags": "1000110001011011010110111001100111110001110011100010011110000100000001001121121222111222111222112121122121211221121121122122122221122211211222111111111111111111111111", "positions_angstrom": [[1.108, 2.557, 10.754], [8.499, 0.38, 6.527], [6.005, 5.307, 8.12], [9.253, 5.872, 7.062], [7.935, 4.163, 12.326], [7.158, 3.889, 9.839], [2.183, 1.842, 8.308], [8.112, 10.235, 7.971], [0.698, 2.908, 6.388], [5.722, 9.124, 9.41], [9.8, 2.844, 7.235], [0.127, 8.138, 10.448], [0.953, 1.654, 9.419], [5.594, 0.103, 7.501], [2.55, 4.302, 11.881], [9.415, 10.145, 11.685], [1.512, 9.627, 7.977], [4.508, 8.893, 10.47], [10.091, 1.973, 8.571], [9.273, 7.325, 9.919], [4.557, 4.004, 10.11], [7.318, 10.379, 5.515], [7.243, 0.406, 10.159], [4.081, 3.807, 11.675], [7.02, 9.536, 12.519], [7.854, 5.862, 6.23], [1.434, 7.113, 6.213], [1.551, 9.89, 12.268], [3.053, 8.419, 9.854], [1.994, 0.681, 5.948], [9.397, 4.352, 7.601], [3.538, 9.678, 15.275], [0.392, 9.656, 11.153], [1.353, 3.247, 12.216], [0.068, 7.408, 16.477], [4.739, 7.677, 11.554], [5.011, 2.874, 6.312], [5.503, 6.865, 6.012], [4.252, 7.87, 6.02], [9.311, 6.055, 14.6], [3.291, 0.784, 15.002], [0.795, 0.177, 9.978], [9.069, 6.907, 8.326], [4.816, 9.271, 5.304], [8.097, 8.363, 10.341], [6.664, 6.11, 11.174], [7.769, 4.945, 10.937], [2.5, 8.381, 8.368], [2.096, 2.129, 6.704], [8.59, 2.023, 6.505], [5.572, 6.516, 12.261], [5.71, 4.23, 5.731], [5.738, 3.947, 8.996], [9.061, 7.173, 15.743], [9.102, 5.832, 10.592], [7.913, 9.769, 11.17], [1.87, 2.195, 13.384], [1.685, 7.072, 7.833], [0.053, 6.23, 6.094], [9.991, 10.393, 6.221], [1.025, 9.971, 6.447], [4.263, 2.327, 12.242], [6.66, 10.376, 8.683], [6.28, 5.552, 6.519], [3.852, 8.416, 7.487], [5.303, 1.534, 5.43], [3.381, 3.003, 6.278], [5.571, 2.79, 7.857], [1.128, 8.597, 5.618], [0.073, 3.958, 12.837], [5.718, 0.02, 5.878], [2.946, 6.941, 5.527], [4.166, 3.587, 15.798], [4.815, 9.304, 18.261], [6.352, 9.234, 21.876], [4.52, 7.847, 19.732], [2.769, 7.572, 17.645], [6.349, 3.987, 21.877], [0.698, 2.904, 19.282], [8.102, 3.661, 23.688], [8.101, 8.912, 23.689], [4.599, 5.101, 22.171], [4.267, 9.433, 13.811], [1.176, 5.162, 20.073], [1.264, 8.978, 17.593], [9.85, 9.235, 21.873], [1.108, 1.218, 23.636], [8.1, 10.35, 22.163], [1.951, 6.034, 16.256], [2.842, 1.234, 19.479], [9.74, 1.396, 19.416], [9.853, 1.26, 21.682], [4.602, 1.218, 23.635], [2.848, 3.988, 21.878], [4.736, 5.284, 19.754], [8.172, 8.431, 15.224], [4.602, 10.349, 22.164], [8.089, 2.377, 19.818], [1.099, 3.659, 23.696], [6.262, 0.137, 18.151], [0.985, 7.68, 19.325], [6.351, 6.511, 21.686], [2.85, 7.765, 23.267], [6.199, 2.829, 17.708], [2.85, 2.512, 23.263], [4.356, 3.746, 17.934], [9.851, 2.514, 23.264], [0.636, 1.479, 16.316], [7.238, 2.192, 16.077], [1.096, 8.912, 23.69], [1.1, 5.099, 22.17], [9.812, 6.475, 19.563], [5.776, 5.632, 16.752], [2.853, 1.265, 21.675], [2.804, 5.151, 17.937], [2.838, 6.61, 19.426], [4.596, 3.659, 23.691], [6.229, 6.592, 19.688], [5.155, 5.098, 14.86], [9.854, 3.984, 21.877], [8.094, 1.222, 23.633], [10.265, 4.944, 18.293], [1.107, 6.471, 23.639], [1.099, 10.351, 22.162], [7.976, 5.56, 20.01], [2.855, 6.515, 21.683], [2.849, 9.239, 21.881], [9.85, 6.51, 21.686], [8.102, 6.47, 23.641], [2.945, 2.32, 17.67], [6.287, 1.591, 19.502], [6.349, 1.261, 21.677], [4.602, 8.908, 23.689], [6.352, 7.762, 23.268], [9.206, 2.516, 15.231], [9.901, 9.818, 18.323], [9.851, 7.767, 23.265], [4.492, 2.627, 19.643], [4.546, 0.102, 20.022], [6.349, 2.513, 23.261], [8.102, 5.1, 22.168], [4.601, 6.468, 23.645], [2.097, 9.094, 15.719], [4.799, 9.226, 16.21], [4.862, 4.992, 12.63], [1.334, 4.275, 15.657], [5.987, 6.863, 13.811], [4.209, 10.287, 11.202], [8.918, 9.346, 19.173], [3.452, 6.144, 15.082], [0.573, 4.238, 19.131], [9.868, 1.899, 16.305], [6.724, 0.596, 15.095], [6.718, 6.577, 17.064], [6.929, 3.818, 14.926], [6.289, 7.603, 17.898], [6.477, 9.256, 14.376], [8.574, 8.04, 19.308], [2.877, 10.132, 18.161], [1.082, 0.381, 20.041], [8.992, 4.216, 13.961], [8.984, 1.737, 17.358], [2.269, 2.498, 15.591], [3.217, 0.524, 12.723], [8.05, 6.42, 16.832], [8.327, 10.316, 19.976]]}, "structure_after_r2SCAN": {"cell_angstrom": [10.5, 10.5, 29.0], "elements": "O Si O Si O O O O O O Si O Si O O O O Si O Si O O O Si O O Si O O O O Si Si Si O O Si O Si O O O O O O O Si Si Si O Si O Si Si O Si O O O O Si O Si Si O O O O O O Si O O Hf O O O O O O O Hf O O Hf O O Hf Hf Hf Hf O O O O O Hf O O O O O Hf O Hf Hf Hf O Hf O Hf Hf O O O Hf O Hf Hf O O O O Hf O O O O O O Hf O O Hf O O Hf O O Hf Hf O O O O O O O B O B B O B O O Zr O O O Zr O Zr Zr O O", "tags": "1000110001011011010110111001100111110001110011100010011110000100000001001121121222111222111222112121122121211221121121122122122221122211211222111111111111111111111111", "positions_angstrom": [[1.147, 2.625, 10.647], [8.499, 0.38, 6.527], [6.005, 5.307, 8.12], [9.253, 5.872, 7.062], [7.859, 4.183, 12.274], [7.159, 3.876, 9.816], [2.183, 1.842, 8.308], [8.112, 10.235, 7.971], [0.698, 2.908, 6.388], [5.733, 9.116, 9.393], [9.8, 2.844, 7.235], [0.102, 8.154, 10.431], [0.953, 1.651, 9.382], [5.594, 0.103, 7.501], [2.538, 4.394, 11.812], [9.365, 10.162, 11.66], [1.512, 9.627, 7.977], [4.494, 8.925, 10.423], [10.091, 1.973, 8.571], [9.259, 7.339, 9.901], [4.533, 4.025, 10.067], [7.318, 10.379, 5.515], [7.213, 0.442, 10.142], [4.052, 3.85, 11.615], [6.924, 9.508, 12.412], [7.854, 5.862, 6.23], [1.434, 7.113, 6.213], [1.484, 9.884, 12.252], [3.042, 8.399, 9.852], [1.994, 0.681, 5.948], [9.397, 4.352, 7.601], [3.28, 9.56, 14.995], [0.337, 9.663, 11.133], [1.311, 3.361, 12.072], [-0.137, 7.376, 16.313], [4.733, 7.726, 11.519], [5.011, 2.874, 6.312], [5.503, 6.865, 6.012], [4.252, 7.87, 6.02], [9.237, 6.227, 14.265], [2.975, 0.673, 14.829], [0.787, 0.197, 9.987], [9.069, 6.907, 8.326], [4.816, 9.271, 5.304], [8.082, 8.381, 10.296], [6.632, 6.131, 11.076], [7.747, 4.967, 10.88], [2.5, 8.381, 8.368], [2.096, 2.129, 6.704], [8.59, 2.023, 6.505], [5.569, 6.554, 12.181], [5.71, 4.23, 5.731], [5.738, 3.947, 8.996], [8.917, 7.239, 15.479], [9.087, 5.852, 10.588], [7.875, 9.78, 11.125], [1.755, 2.262, 13.213], [1.685, 7.072, 7.833], [0.053, 6.23, 6.094], [9.991, 10.393, 6.221], [1.025, 9.971, 6.447], [4.215, 2.388, 12.217], [6.66, 10.376, 8.683], [6.28, 5.552, 6.519], [3.852, 8.416, 7.487], [5.303, 1.534, 5.43], [3.381, 3.003, 6.278], [5.571, 2.79, 7.857], [1.128, 8.597, 5.618], [0.014, 4.093, 12.61], [5.718, 0.02, 5.878], [2.946, 6.941, 5.527], [4.043, 3.568, 15.494], [4.566, 9.14, 17.916], [6.093, 8.968, 21.422], [4.349, 7.621, 19.378], [2.642, 7.591, 17.416], [6.091, 3.722, 21.423], [0.527, 2.613, 18.963], [7.844, 3.395, 23.234], [7.843, 8.647, 23.235], [4.341, 4.836, 21.717], [4.083, 9.442, 13.553], [0.932, 4.924, 19.614], [1.042, 8.928, 17.381], [9.592, 8.97, 21.418], [0.85, 0.953, 23.182], [7.842, 10.084, 21.708], [1.889, 6.161, 15.865], [2.573, 1.129, 19.044], [9.477, 1.159, 19.0], [9.595, 0.995, 21.227], [4.344, 0.953, 23.181], [2.589, 3.723, 21.424], [4.446, 5.049, 19.415], [8.038, 8.538, 15.091], [4.343, 10.083, 21.709], [7.861, 2.154, 19.432], [0.84, 3.393, 23.242], [6.015, -0.032, 17.762], [0.744, 7.473, 18.968], [6.092, 6.246, 21.232], [2.592, 7.499, 22.813], [5.99, 2.702, 17.401], [2.591, 2.246, 22.809], [4.184, 3.672, 17.662], [9.592, 2.249, 22.81], [0.488, 1.487, 16.076], [7.099, 2.182, 15.789], [0.838, 8.646, 23.236], [0.842, 4.834, 21.716], [9.566, 6.213, 19.088], [5.654, 5.511, 16.767], [2.594, 1.0, 21.221], [2.639, 5.136, 17.513], [2.602, 6.451, 19.066], [4.338, 3.393, 23.237], [5.965, 6.34, 19.213], [5.129, 5.06, 14.703], [9.595, 3.718, 21.423], [7.835, 0.956, 23.179], [9.949, 4.561, 17.918], [0.848, 6.206, 23.185], [0.841, 10.086, 21.708], [7.727, 5.34, 19.56], [2.597, 6.249, 21.229], [2.59, 8.974, 21.427], [9.592, 6.245, 21.232], [7.844, 6.205, 23.187], [2.714, 2.35, 17.347], [6.042, 1.392, 19.107], [6.09, 0.996, 21.223], [4.343, 8.643, 23.235], [6.093, 7.497, 22.814], [9.099, 2.522, 14.94], [9.589, 9.665, 17.892], [9.592, 7.502, 22.811], [4.261, 2.439, 19.304], [4.263, -0.101, 19.609], [6.09, 2.248, 22.807], [7.844, 4.835, 21.714], [4.342, 6.203, 23.191], [1.892, 8.805, 15.408], [4.586, 9.097, 15.875], [4.858, 5.027, 12.543], [1.219, 4.385, 15.271], [5.986, 6.882, 13.73], [4.148, 10.368, 11.045], [8.644, 9.13, 18.745], [3.484, 6.206, 14.86], [0.326, 3.944, 18.745], [9.714, 1.857, 15.996], [6.48, 0.64, 14.816], [6.592, 6.544, 16.793], [6.865, 3.896, 14.787], [6.18, 7.616, 17.547], [6.294, 9.249, 14.239], [8.395, 7.816, 18.895], [2.693, 10.138, 17.658], [0.862, 0.032, 19.523], [9.004, 4.309, 13.823], [8.78, 1.602, 16.996], [2.103, 2.55, 15.314], [3.127, 0.566, 12.564], [7.879, 6.334, 16.435], [8.038, 10.078, 19.559]]}, "run_times": ["melt and quench of 2 cells with the learned potential PET-MAD, 64 runs (166 atoms): 2,030 to 6,661 s each on 4 vCPUs (AMD EPYC, Intel Xeon).", "r²SCAN relaxation, 127 runs (166 atoms): 93 to 760 s each on 16 vCPUs (AMD EPYC, Intel Xeon).", "HSE06 single point, 4 runs (166 atoms): 392 to 608 s each on 16 vCPUs (AMD EPYC)."]}